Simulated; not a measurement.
{"formula": "HfAu2Zn8", "space_group": "Immm", "property": "relaxed structure and formation energy", "method": {"name": "r²SCAN", "program": "dft", "known_error": "On alloys and other crystals with few anions or none in our tests, it missed measured formation enthalpies by 0.05 eV per atom and volumes by 1.5% on average. Its competing phases and elements may have used any of our builds. Put on one zero, their energies agreed within 0.13 meV per atom in nine of ten, but about one magnetic run in fifty ended in another state."}, "notes": ["A learned potential took the relaxation's first steps, and DFT finished it. No distortion of lower symmetry was looked for, except any that an order of spins or orbitals brings, so the crystal may be unstable against one.", "The values with spin–orbit coupling rest on a further run, with no atom moved. All the others leave it out.", "The hull is built from a list of measured and predicted phases of these elements, in the same method. Most of those were relaxed by a learned potential and then loosely by DFT, which in a few left the potential's cell as it was.", "In our tests the cohesive energies of 22 transition metals missed by 0.4 eV per atom on average, and a compound carries its elements' errors in proportion.", "The states at the Fermi level are averaged over about 0.1 eV.", "A label such as Zn1 counts that element's sites, in the structure's order.", "The formation energy is relative to hcp Hf, fcc Au and hcp Zn.", "Our list of phases has no other structure of this formula, so none was compared."], "structure": {"cell": {"a": 4.432, "b": 7.247, "c": 10.941}, "sites": [["Hf", "2a", 0, 0, 0], ["Au", "4h", 0, 0.2169, 0.5], ["Zn", "4i", 0, 0, 0.2815], ["Zn", "4j", 0.5, 0, 0.1629], ["Zn", "8l", 0, 0.3221, 0.1333]], "relaxed_in": "r²SCAN", "before_relaxation": {"source": "a calculated one from the Alexandria database", "space_group": "Immm", "cell": {"a": 4.482, "b": 7.29, "c": 11.149}, "sites": [["Hf", "2a", 0, 0, 0], ["Au", "4h", 0, 0.2137, 0.5], ["Zn", "4i", 0, 0, 0.2798], ["Zn", "4j", 0.5, 0, 0.1605], ["Zn", "8l", 0, 0.3201, 0.1353]]}}, "values": {"formation_energy_eV_per_atom": -0.143, "energy_above_hull_meV_per_atom": 76, "cohesive_energy_eV_per_atom": 2.41, "band_gap_eV": 0.0, "states_at_fermi_level_per_eV_per_atom": 0.26, "unenhanced_sommerfeld_coefficient_mJ_per_K2_per_mol_of_atoms": 0.61, "density_g_per_cm3": 10.35, "volume_Å3_per_atom": 15.97, "magnetic_order": "none", "formation_energy_with_spin_orbit_eV_per_atom": -0.15, "band_gap_with_spin_orbit_eV": 0.0, "states_at_fermi_level_with_spin_orbit_per_eV_per_atom": 0.26, "dimensions_of_bonding": 3, "is_polar": false, "nearest_neighbours_Å": {"Zn–Zn": 2.57, "Au–Zn": 2.67, "Hf–Zn": 2.75}, "neighbours": {"Hf": "10 Zn (4 at 2.75, 4 at 2.84 and 2 at 3.08 Å) and 4 Au at 3.02 Å", "Au": "8 Zn (4 at 2.67, 2 at 2.72 and 2 at 2.86 Å), 2 Hf at 3.02 Å and 1 Au at 3.14 Å", "Zn1": "8 Zn (2 at 2.57, 4 at 2.73 and 2 at 2.84 Å), 2 Au at 2.86 Å and 1 Hf at 3.08 Å", "Zn2": "8 Zn (2 at 2.57, 2 at 2.58 and 4 at 3.23 Å), 2 Au at 2.72 Å and 2 Hf at 2.84 Å", "Zn3": "8 Zn at 2.58 to 3.23 Å, 2 Au at 2.67 Å and 1 Hf at 2.75 Å"}, "lowest_mixture_of_other_formulas": [{"formula": "AuZn3", "space_group": "Pm-3n", "share_of_atoms": 0.512, "formation_energy_eV_per_atom": -0.18, "structure_is_from": "the Materials Project"}, {"formula": "Hf5Zn39", "space_group": "C2/m", "share_of_atoms": 0.327, "formation_energy_eV_per_atom": -0.155, "structure_is_by_analogy": true}, {"formula": "HfAuZn", "space_group": "P-62m", "share_of_atoms": 0.161, "formation_energy_eV_per_atom": -0.469, "structure_is_from": "OQMD"}], "energy_above_that_mixture_meV_per_atom": 76}, "notes_on_the_results": {"notes": ["No lower state came from starting with parallel or opposed spins."]}, "run_times": {"relaxation_and_ground_state": ["The learned potential PET-MAD, first guess at the structure, which DFT may not use (11 atoms): 12 s on 4 vCPUs (Intel Xeon).", "r²SCAN single point, 7 runs (11 atoms): from 9 s (192 k-points, light settings) to 21 s (540 k-points) on 4 vCPUs (AMD EPYC), summing to 1.7 min.", "r²SCAN single point, 4 runs (22 atoms, spin-polarised, light settings): from 13 s (96 k-points) to 27 s (128 k-points) on 16 vCPUs, summing to 78 s.", "r²SCAN relaxation, 2 runs (11 atoms, 5 steps): 11 s (288 k-points) and 19 s (540 k-points) on 16 vCPUs.", "r²SCAN single point with band energies (11 atoms, 288 k-points, bands at 228 k-points): 28 s on 16 vCPUs (Intel Xeon).", "r²SCAN single point with density of states (11 atoms, 128 k-points, 1,024-point k-mesh for the density of states): 9 s on 16 vCPUs (AMD EPYC).", "r²SCAN+SOC single point with density of states (11 atoms, 128 k-points, 1,024-point k-mesh for the density of states): 29 s on 16 vCPUs (AMD EPYC).", "Together these used 54 vCPU-minutes."]}}